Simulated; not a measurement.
{"formula": "Sr3YCr2O8", "space_group": "P1", "property": "orbital make-up of the electronic states", "method": {"name": "r²SCAN+U (U = 1 eV on Cr), with Löwdin's projections of the states", "program": "our DFT code", "known_error": "In our tests on eleven compounds of Cr to Ni, VASP's U, which acts on other orbitals than our DFT code's, gave the d states 1 to 9 points more of the valence edge, in one made the lowest empty state another band's, and moved the d states' centre up by up to 0.4 eV and the anion's p down by up to 0.6 in the five where those were compared, while another choice of orbitals often changes a share by 10 to 60% of itself."}, "notes": ["Our DFT code projects the states on free atoms' orbitals, made orthogonal by Löwdin's method, and our own script averages over energy, so counts and shares are approximate.", "A shell's centre is the mean energy of the middle 80% of its filled states, over all its element's atoms, and its marks are the means around their 10% and 90% points. Its count includes its share of the bonds, so a formally empty shell has one too.", "What a shell has below the lowest energy that is counted, as in the 2s bands of N, O and F, is left out, so its count can be short.", "Energies are from the valence-band top, and states are counted down to −12 eV. A shell may have gaps between its marks, so its centre is a mean and needn't be a level. Weight in a distant band can pull a mark far out, and the centre too.", "The U lowers the filled states of the shell that it acts on and raises the empty ones, so these figures depend on its size.", "The shares of the highest filled and the lowest empty state are means over any states that are degenerate with them. Those within 0.3 eV can differ, since a flatter band nearby can outweigh that state.", "The rest of the states lies in shells that aren't named, such as most elements' outer s, or in no orbital, as between the atoms. Most metals' empty p shells aren't projected on, so their neighbours' counts and shares take in part of that weight.", "The empty d shell of Sr is projected on for the shares, and not for the counts.", "The d shells of Sr and Y are wide enough to take in part of the neighbours' states, so their weight in the filled states can be too high.", "The remaining notes are on the crystal's structure and ground state.", "In our tests on oxides, the gap in r²SCAN with a U missed measured ones by 0.5 eV on average, and was about as often too wide as too narrow.", "r²SCAN+U can choose the wrong magnetic order, or give one to a crystal that really has none.", "With a U, an order of the d orbitals can distort a crystal far more than it really does."], "caution": "The crystal's structure or ground state is in some doubt; see the notes after the results.", "values": {"filled_shells": {"Y 4d": {"electrons_per_atom": 1.2, "centre_eV": -3.13, "lower_mark_eV": -5.0, "upper_mark_eV": -1.5}, "Cr 3d": {"electrons_per_atom": 4.0, "centre_eV": -3.01, "lower_mark_eV": -5.3, "upper_mark_eV": -0.3}, "O 2p": {"electrons_per_atom": 5.1, "centre_eV": -2.92, "lower_mark_eV": -5.0, "upper_mark_eV": -1.3}}, "shares_within_0.3_eV_of_the_valence_band_top_percent": {"Cr 3d": 56, "O 2p": 37, "Sr 4d": 2, "Y 4d": 1, "the rest": 3}, "shares_within_0.3_eV_of_the_conduction_band_bottom_percent": {"Cr 3d": 64, "O 2p": 28, "Sr 4d": 3, "Y 4d": 1, "the rest": 4}, "shares_of_the_highest_filled_state_percent": {"Cr 3d": 57, "O 2p": 36, "Sr 4d": 2, "Y 4d": 1, "the rest": 4}, "shares_of_the_lowest_empty_state_percent": {"Cr 3d": 64, "O 2p": 27, "Sr 4d": 4, "Y 4d": 1, "the rest": 4}}, "structure": {"cell": {"a": 5.42, "b": 5.421, "c": 6.686, "alpha": 66.14, "beta": 89.57, "gamma": 88.84}, "sites": [["Sr", "1a", 0, 0, 0], ["Sr", "1a", 0.0037, 0.7144, 0.5752], ["Sr", "1a", 0.5031, 0.5035, 0.9953], ["Y", "1a", 0.476, 0.1929, 0.5604], ["Cr", "1a", 0.5024, 0.858, 0.285], ["Cr", "1a", 0.9996, 0.3604, 0.2843], ["O", "1a", 0.0506, 0.1868, 0.6073], ["O", "1a", 0.2512, 0.1206, 0.2735], ["O", "1a", 0.2572, 0.5997, 0.2906], ["O", "1a", 0.4859, 0.7374, 0.6054], ["O", "1a", 0.5169, 0.0322, 0.93], ["O", "1a", 0.7458, 0.5758, 0.3173], ["O", "1a", 0.7468, 0.1077, 0.3], ["O", "1a", 0.9875, 0.5191, 0.976]], "relaxed_in": "r²SCAN+U (U = 1 eV on Cr)", "starting_structure": "a guess, made by putting other elements into a known structure and scaling its cell"}, "ground_state": {"method": "r²SCAN+U", "program": "our DFT code", "energy_above_hull_meV_per_atom": 15, "magnetic_order": "antiferromagnetic", "kind_of_order_is_decided_in_this_method": false}, "notes_on_the_results": {"notes": ["The remaining notes are on the crystal's structure and ground state.", "The crystal's relaxation began in space group Amm2 with 14 atoms in the primitive cell, and didn't keep that symmetry.", "The magnetic order is undecided, since the lowest states are too close to rank with confidence.", "The gap depends on the order: in r²SCAN+U and on the same k-points, another state, with a net moment of 1.0 μB per formula unit, has a gap that is 0.07 eV wider.", "The electrons with a U may settle in several states, and this is the lowest that a search found in this cell."]}, "run_times": {"this_property": ["Our DFT code, r²SCAN+U single point with density of states, 2 runs (28 atoms, 80 k-points, 576-point k-mesh for the density of states, spin-polarised): 9.0 to 10 min each on 16 vCPUs (AMD EPYC).", "Of these, the runs added for the analysis of the shells (methods run: r²SCAN+U) used 2.4 vCPU-hours.", "Of these, the runs added for the analysis of the band edges (methods run: r²SCAN+U) used 2.7 vCPU-hours.", "A calculation may also rest on runs that weren't added for it."]}}